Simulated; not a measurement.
{"material": "amorphous B₅₈Si₂₄Y₁₈ oxynitride with 43% N", "nominal_atomic_percent": {"B": 24.86, "N": 24.57, "O": 32.57, "Si": 10.29, "Y": 7.71}, "how_its_cells_were_made": "The learned potential PET-MAD-S 1.6 cooled 6 melts of about 99 atoms (starting temperature 3700 to 4200 K) at 100 to 120 K/ps, with its pressure corrected to DFT's, to 45% of their starting temperature, and then to 300 K in a few ps. VASP, in r²SCAN+rVV10 without spin, then relaxed each glass's atoms and volume at 0 K. Springs kept the hot anions from pairing. So fast a quench leaves more disorder than a real glass has, and the composition may really crystallise or unmix.", "caution": "Some of these results are doubtful; see the notes after them.", "cell": "Number 5 of 6. One cell's values scatter about the glass's.", "atoms_in_the_cell": {"B": 26, "N": 25, "O": 34, "Si": 11, "Y": 7}, "structure": {"method": "A learned potential's quench, last relaxed in r²SCAN+rVV10 by our DFT code.", "cubic_cell_side_angstrom": 10.497, "positions_angstrom": {"B": [[6.85, 8.56, 4.04], [10.39, 1.85, 0.94], [5.41, 6.26, 0.15], [4.51, 2.81, 0.65], [6.46, 4.07, 1.29], [3.71, 1.64, 2.72], [4.46, 8.18, 3.89], [4.49, 0.36, 8.49], [8.27, 5.22, 2.6], [2.36, 10.4, 5.8], [0.34, 2.51, 8.86], [7.9, 0.04, 9.63], [8.81, 9.07, 7.94], [8.96, 7.36, 5.18], [2.32, 1.49, 7.76], [9.1, 2.72, 6.75], [2.11, 2.95, 1.4], [6.72, 2.03, 8.82], [1.64, 5.47, 1.83], [3.27, 5.33, 3.81], [8.67, 9.01, 3.32], [7.91, 1.54, 5.06], [7.69, 7.66, 1.88], [6.85, 8.45, 10.48], [8.93, 2.54, 9.62], [0.82, 6.98, 0.02]], "N": [[2.07, 5.55, 3.23], [10.38, 7.33, 4.96], [5.42, 1.45, 8.34], [6.95, 9.88, 10.41], [8.26, 5.66, 8.42], [1.98, 4.32, 1.02], [5.65, 7.64, 10.23], [3.24, 1.92, 4.02], [3.41, 2.33, 1.48], [8.11, 6.46, 5.81], [2.24, 1.32, 6.33], [10.3, 2.1, 10.07], [4.47, 3.52, 6.82], [8.91, 3.99, 6.12], [6.41, 5.22, 0.28], [7.35, 8.91, 2.66], [1.08, 6.69, 1.29], [1.24, 9.77, 5.17], [5.84, 2.8, 1.18], [9.65, 3.05, 8.12], [4.3, 5.07, 4.62], [4.07, 3.46, 9.86], [6.61, 3.47, 8.52], [5.66, 8.36, 4.65], [7.82, 1.52, 9.52]], "O": [[7.86, 6.55, 2.63], [0.39, 5.6, 7.31], [2.05, 3.94, 5.69], [4.85, 9.52, 8.48], [3.16, 0.69, 8.49], [9.89, 9.13, 2.87], [3.27, 7.57, 8.79], [4.56, 0.48, 2.5], [7.9, 7.71, 0.56], [1.66, 7.9, 7.03], [3.33, 7.76, 4.52], [4.07, 5.95, 0.4], [2.11, 9.9, 2.4], [6.7, 2.24, 5.16], [8.25, 8.58, 4.65], [2.16, 5.28, 9.07], [3.01, 5.97, 6.88], [8.73, 1.53, 6.22], [1.01, 2.15, 1.72], [4.33, 8.39, 2.51], [3.65, 9.96, 5.98], [8.26, 0.87, 3.94], [5.9, 6.34, 7.19], [3.65, 9.49, 0.29], [0.5, 2.52, 4.44], [9.38, 1.24, 1.61], [0.67, 7.28, 9.3], [7.65, 8.31, 7.88], [9.77, 8.94, 7.0], [9.5, 4.89, 3.0], [7.28, 4.26, 2.41], [8.96, 9.99, 8.91], [1.61, 2.45, 8.39], [8.53, 3.74, 10.3]], "Si": [[1.98, 2.43, 5.04], [1.8, 6.56, 8.06], [4.92, 3.16, 8.41], [3.48, 4.65, 6.09], [7.46, 6.79, 7.33], [9.49, 4.8, 7.57], [3.62, 9.72, 1.89], [4.26, 8.48, 9.66], [0.51, 8.52, 6.07], [7.43, 4.64, 9.53], [3.08, 4.79, 10.26]], "Y": [[4.23, 7.87, 6.59], [0.08, 4.92, 4.8], [4.74, 1.38, 5.69], [1.42, 7.96, 3.3], [7.15, 0.9, 1.68], [0.18, 0.65, 3.37], [6.61, 4.54, 5.74]]}}, "density": {"method": "The volume that VASP's r²SCAN+rVV10 gave after the learned potential's quench.", "known_error": "It was 4% from the measured density (root mean square) in 45 oxide glasses and dense films.", "g_per_cm3": 3.02}, "thermal_conductivity": {"method": "Calculated by the harmonic theory of Allen and Feldman, in r²SCAN+rVV10 without spin, by our plane-wave PAW DFT code. That relaxed the cell's atoms again at its volume, to 0.003 eV/Å, and found its force constants by perturbation theory, at 500 eV and Γ. They were interpolated to 4×4×4 wavevectors, with the long-ranged forces of the Born charges. A mode's diffusivity sums its couplings to the others by the heat flux, and we gave that sum's delta function a Gaussian's standard deviation of 1.8 meV, which is four spacings of the lower half of the modes. The modes have Bose–Einstein statistics, and the structure is frozen at every temperature. Anharmonicity, the long free paths of sound waves, any electrons' heat and a film's interfaces are left out.", "known_error": "It usually reads low, and it failed its check on films. For about 55 bulk oxide glasses at room temperature, it gave a median 0.8 of the measured value, and 0.65 to 1.1 for eight in ten. About a quarter of those were measured as diffusivities, which we multiplied by our own heat capacities. For 19 oxide and nitride films the median was 0.8 too, but that range was 0.5 to 1.6, and it predicted the changes between one laboratory's films no better than assuming none. In–Zn and In–Ga–Zn oxides read 0.45 to 0.75, and no oxide of Hf or Zr could be checked. Other temperatures are nearly unchecked, and the cold values can be much lower still, as Si₃N₄'s was at 100 K.", "at_300_k_w_per_m_k": 0.787, "along_x_y_and_z_at_300_k_w_per_m_k": [0.765, 0.839, 0.757], "by_temperature_w_per_m_k": {"100 K": 0.359, "150 K": 0.512, "200 K": 0.627, "250 K": 0.717, "300 K": 0.787, "400 K": 0.889, "500 K": 0.958, "600 K": 1.0}}, "dielectric_response": {"method": "Perturbation theory in r²SCAN+rVV10 by our DFT code, on a shifted 2×2×2 mesh, with the ions' part from the harmonic modes at Γ. One soft mode can dominate that part in a cell.", "known_error": "These weren't themselves checked against measurements. In 356 oxide cells both constants were a median 2% above those of a method in VASP, whose static constant erred by about 25% against measured oxides. That one was 1.6 to 1.8 times too high for five of nine films with much La or Zr, and only 0.4 to 0.6 of the four highest measured constants, those of Nb₂O₅, SrTa₂O₆, LaLuO₃ and a bismuth borate.", "electronic_dielectric_constant": 3.29, "static_dielectric_constant": 8.57, "mean_born_charges_e": {"B": 2.2, "N": -2.18, "O": -1.89, "Si": 3.24, "Y": 3.71}}, "notes_on_the_results": {"caution": ["In this cell, as last relaxed in r²SCAN+rVV10 by our DFT code, boron has only two neighbours within 2 Å at 2 of 26 sites. The learned potential's fast quench often leaves such atoms, which a real glass needn't have. In r²SCAN+rVV10, cells with them typically have a harmonic mode at 1,800 to 2,100 cm⁻¹, which cells without them lack."]}, "run_times": ["r²SCAN+rVV10 relaxation, perturbation theory with a field and Allen–Feldman sums in our DFT code (103 atoms): 443 s on 16 vCPUs (AMD EPYC)."]}